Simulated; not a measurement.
{"film": "amorphous InGaZnO₄ (cooled at 270 K/ps)", "defect": "an oxygen vacancy", "series": "Oxygen vacancies in amorphous InGaZnO₄ (cooled at 270 K/ps), from site to site", "method": "Plane-wave PAW DFT in our DFT code, at the one k-point (¼, ¼, ¼) and at the film's own fixed lattice. r²SCAN found the structures, with the middle of a smooth cutoff at 330 eV in the searches and then at 540 eV. HSE06, DD-PBE0 and HISS are single points at those structures, at 510 eV. DD-PBE0 has 1/ε∞ = 0.279 of exact exchange, by the film's calculated ε∞, and HISS is a double range-separated hybrid. An even number of electrons was relaxed without spin, and then tested for a lower magnetic state in r²SCAN, but in the hybrids only at saddles with a narrow gap. \"HSE06, relaxed\" is no single point, but has each structure converged again in HSE06. At each charge DFT relaxed starting structures about the site, and for a full shell that stayed there a learned potential proposed more. The lowest form at the site was taken, which needn't be the lowest in the cell. Where hops were searched, it then settled, step by step, into any lower minimum that it reaches with its electrons kept, either over less than 0.2 eV or, if that minimum is no hop away, by a way no higher than its lowest hop. Values are for the settled form unless they say otherwise. A vacancy lies at that O site of the perfect film which is left over when all O are matched to those by the least movement, so it can move while trapped electrons stay on some of the same metals. An ionised one often settles at another site, and its main level then includes that move. Annealing, which wasn't done, would let an ionised one find lower sites and the glass close up further about it, and so raise its levels. A formation energy has the Fermi level at the conduction edge, counts O from ½O₂ and H from ½H₂ at rest, and has Kumagai and Oba's correction for a charge's images. A level (q/q′) is the Fermi level at which those charges tie. Levels are counted from the same method's conduction edge in the perfect cell, with its atoms at rest, so a negative one is in the gap and a positive one in the band. That edge is at Γ, from a 2×2×2 mesh. Electrons that spread over more than a quarter of the atoms are the band's, and give no value. Atoms' shares and charges, lengths and harmonic wavenumbers are r²SCAN's. A free energy adds the ideal gas and three modes for each atom that comes or goes, and no other change in the film's vibrations or edges. To see whether the glass itself had relaxed, each full shell's form was undone, with any missing O put back in the best of up to 25 holes. A form one hop away wasn't, and may include such a gain. It's the end of one of the lowest few hops, and others may end lower. In, Ga and Zn count as bonded to O within 2.65, 2.35 and 2.5 Å, and to H within 2.45, 2.2 and 2.25. A bond to O is broken or made if it passes that by 0.15 Å on both sides. Coordinates are in Å from the O, the vacant site, the H or the middle of two H.", "film's_making": "The film is modelled by 8 cubic, periodic and stoichiometric cells of 168 atoms, with no surface and no hydrogen of their own. A learned potential cooled each from a melt, at 270 K/ps from 1,900 to 700 K, at no pressure. r²SCAN relaxed the cells to zero pressure, though a cube keeps a shear stress of about 1 GPa, and aged them: it put a vacancy (neutral, and +2) or a proton at each O, or a hydride beside each metal atom, relaxed, undid that and relaxed again, and kept any form that was over 0.04 eV lower with no O–O or metal–metal bond. A wider search can still find lower ones. A sputtered or ALD film isn't made so, and its structure may differ.", "known_errors": "At 34 sites r²SCAN's search was repeated with twice the effort and another seed. Of their 60 forms, 49 kept their energy within 0.05 eV. Seven came out lower, by up to 0.4 eV (about 30% of r²SCAN's gap), and four higher, by up to 0.75. Forms in five compositions were relaxed again in cells eight times as large, in r²SCAN at the lower cutoff and with no new search. Some bare vacancies then gave their electrons to the band, and fell by 0.4 to 1.5 eV (30% of r²SCAN's gap or more), so the small cell can hold forms that a film wouldn't. They were all three neutral ones whose filled level lay within 0.3 eV of the conduction edge, three of 13 from there to 0.7, and seven of nine at +1 within 0.6, but none of 13 deeper forms. With electrons kept at the defect, 39 levels moved by 0.05 eV (root mean square; 4% of that gap), and 81 formation energies by 0.06, but 20 others, in which more than five atoms move over 0.5 Å, by 0.18 (15%). At the same structures, 16 r²SCAN levels differed in VASP by 0.04 eV, and 40 formation energies by 0.07 (root mean squares; 3 and 5% of the gap). From each method's conduction edge, 29 levels lay on average 0.57 eV higher in r²SCAN than in the RPA with G₀W₀'s edge, and 0.40 higher in HSE06 (19 and 14% of G₀W₀'s gap). DD-PBE0's and HISS's differed from the RPA's by 2 and 5% of it (root mean squares), though their gaps are 17% wider. Where the ionised vacancy barely stays at its site, how far it settles depends on the search. ", "lab_check": "We found no measured thermodynamic level or formation energy of this defect in an amorphous film, so those and their trends with composition are unchecked. In crystalline ZnO, each method makes the vacancy deep, with no stable +1 charge, as is observed. Its filled level's depth there was 32% (1.0 eV) less than its absorption peak's energy in HSE06, which misses our bar of 0.8 eV, and 9 to 11% less in DD-PBE0 and HISS. With no bar set, 53 neutral vacancies' filled levels in amorphous InGaZnO₄ were compared with the mean optical depths of states in two sorts of transistor, which were put down to vacancies only by comparison with DFT. On average HSE06's were 17 and 31% too shallow, DD-PBE0's 36 and 13% too deep, and HISS's within 15%. HSE06's gap of amorphous InGaZnO₄ is 21% under measured ones, and DD-PBE0's and HISS's are 8 to 9% over.", "cell": {"atoms": "In24 Ga24 Zn24 O96", "side_Å": 13.05, "film's_density_g/cm³": 5.75}, "site": "cell 2, site 107 (InGa2), an O that was chosen at random, apart from its cell's others, but its defect then led to a lower form of the cell, in which it needn't be a typical one", "that_O_in_the_perfect_film": {"its_metals_(and_how_many_O_each_has)": "Ga at 1.84 Å (4 O), Ga at 1.88 Å (5 O), In at 2.13 Å (5 O)", "Bader_charge_e": -1.3, "electron's_potential_energy_over_the_mean_at_O_eV": -0.4, "atoms_within_3.5_Å_xyz": "O 0.00 0.00 0.00; Ga 1.53 0.75 -0.69; Ga 0.12 -1.86 0.18; In -1.03 1.28 1.35; O -1.48 1.99 -0.73; O 0.91 -1.53 1.96; O -0.22 -2.29 -1.68; O 1.72 -0.02 -2.42; O 2.94 0.31 0.40; Ga -2.37 0.75 -1.73; O 1.42 2.45 -1.37; O -0.81 0.11 3.10; O 1.92 -2.56 -0.32; O -1.21 -2.84 1.08; O -2.97 -0.89 -1.12; Zn 1.69 -1.95 -2.17"}, "cell's_gap_eV": {"r²SCAN": 1.45, "HSE06": 2.54, "DD-PBE0": 3.52, "HISS": 3.47, "HSE06, relaxed": 2.55}, "calculated_static_permittivity_in_the_correction": 12.3, "charges": [{"charge": "+2", "starting_structures": "28, of which 10 went to another place or bonding", "has_settled_at_another_O_site": {"its_metals_(and_how_many_O_each_has)": "Ga at 1.98 Å (5 O), In at 2.11 Å (6 O), In at 2.13 Å (6 O), In at 2.29 Å (6 O)", "Bader_charge_e": -1.31, "electron's_potential_energy_over_the_mean_at_O_eV": 0.54}, "from_the_chosen_site_Å": 2.65, "film's_change": {"furthest_move": "O by 2.28 Å", "move_over_0.5_Å": "2 O", "bonds_broken": "3 In–O and 1 Zn–O", "bonds_made": "2 In–O and 1 Ga–O"}, "atoms_within_3.5_Å_xyz": "O -1.28 1.36 0.92; In -1.63 -0.73 1.26; O -0.61 1.38 -1.69; In 2.15 -0.18 -0.79; Ga -0.95 -0.36 -2.08; O -1.86 -1.31 -0.81; O 2.13 0.61 1.10; O 0.87 -1.00 -2.25; In 0.65 1.91 1.77; O -0.06 -0.39 2.80; O 1.89 -2.11 -0.03; O 2.16 1.78 -1.64; In -1.83 2.76 -0.57; O -0.93 -2.75 1.73", "formation_energy_eV": {"r²SCAN": 1.9, "HSE06": 2.03, "DD-PBE0": 2.88, "HISS": 2.88}, "of_which_the_images'_correction_in_r²SCAN_eV": 0.43, "formation_energy_at_the_chosen_site,_before_it_settles_eV": {"r²SCAN": 3.49, "HSE06": 3.85, "DD-PBE0": 4.75, "HISS": 5.03}}, {"charge": "+1", "starting_structures": "3, of which 3 gave electrons to the conduction band", "no_form": "r²SCAN found none here, and the hybrids weren't tried."}, {"charge": "0", "starting_structures": "26, of which 6 gave electrons to the conduction band", "trapped_electrons": {"of_the_highest_filled_level": "Ga with 3 O has 18% (and gains 0.52 e), In with 4 O has 17% (and gains 0.53 e)", "closest_of_those_metals": "Ga–In at 2.71 Å, against 3.31 in the perfect film"}, "film's_change": {"furthest_move": "Zn by 0.69 Å", "move_over_0.5_Å": "1 Zn and 1 O", "bonds_broken": "1 In–O and 2 Zn–O", "bonds_made": "1 In–O and 1 Zn–O"}, "atoms_within_3.5_Å_xyz": "Ga 1.33 0.88 -0.49; In -0.60 1.33 1.36; Ga 0.02 -2.14 0.12; O -1.07 1.68 -0.92; O 0.71 -1.40 1.66; O -0.30 -1.83 -1.61; O 1.63 0.08 -2.26; O 2.90 0.24 0.35; Ga -2.34 0.70 -1.75; O 1.54 2.54 -1.32; Zn 1.60 -1.88 -2.17; O 1.83 -2.73 -0.39; O -0.58 0.19 3.27; O -3.06 -0.89 -1.18; O -1.30 -2.97 1.11", "trapped_electrons'_Kohn–Sham_level_eV": {"r²SCAN": -0.47, "HSE06": -1.01, "DD-PBE0": -1.85, "HISS": -1.45, "HSE06, relaxed": -1.18}, "formation_energy_eV": {"r²SCAN": 3.64, "HSE06": 3.46, "DD-PBE0": 3.53, "HISS": 3.92, "HSE06, relaxed": 3.44}}], "level_(+2/0)_from_the_conduction_edge_eV": {"r²SCAN": 0.87, "HSE06": 0.71, "DD-PBE0": 0.33, "HISS": 0.52}, "stable_charge_at_the_conduction_edge,_before_any_hop": {"r²SCAN": "+2", "HSE06": "+2", "DD-PBE0": "+2", "HISS": "+2"}, "those_methods_agree_on_it": true, "levels_with_every_charge_at_the_chosen_site_eV": {"(+2/0)": {"r²SCAN": 0.07, "HSE06": -0.2, "DD-PBE0": -0.61, "HISS": -0.55}}, "notes": ["Adding this defect and undoing it lowered the cell by 0.11 eV in r²SCAN, so the search began again from the lower cell, in which the chosen O may have moved, and all values are counted from that.", "At charge +2, relaxing in HSE06 led to another structure, with a move of 0.6 Å, so that has no value.", "At charge 0, r²SCAN's search found a way under 0.2 eV high on which it gives electrons to the conduction band."], "note_on_the_runs": "A run of rough relaxations has up to four, with the time of all and the steps of the longest.", "run_times": ["rough r²SCAN relaxations of a search, in our DFT code, 75 runs (167 to 168 atoms): 31 to 713 s each on 8 vCPUs (AMD EPYC).", "relaxations with a learned potential, and not DFT, 3 runs (167 atoms): 5 to 8 s each on one shared H100.", "r²SCAN relaxation and single point, in our DFT code, 5 runs (167 to 168 atoms): 167 to 348 s each on 8 vCPUs (AMD EPYC).", "single points in HSE06, DD-PBE0, HISS, with the search for lower states, in our DFT code, 4 runs (167 to 168 atoms): 38 to 53 s each on one H200.", "HSE06 relaxation and single point, in our DFT code, 4 runs (167 to 168 atoms): 26 to 35 s each on one H200.", "rough r²SCAN relaxations of a search, in our DFT code (167 atoms): 465 s on 4 vCPUs (Intel Xeon).", "the molecule O₂ in each method, in our DFT code (2 atoms): 69 s on one H200.", "r²SCAN force constants by finite differences, in our DFT code (168 atoms): 291 s on 8 vCPUs (AMD EPYC).", "single points in r²SCAN, HSE06, DD-PBE0, HISS, with the search for lower states, in our DFT code (168 atoms): 118 s on one H200.", "single points in HSE06, with the search for lower states, in our DFT code (168 atoms): 39 s on one H200."]}